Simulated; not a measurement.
{"formula": "Ba2Au6GaAl", "space_group": "C2/m", "property": "orbital make-up of the electronic states", "method": {"name": "r²SCAN, with Löwdin's projections of the states", "program": "our DFT code", "known_error": "In our tests on 61 crystals, our DFT code and VASP agreed within 0.05 eV on a centre and 1 point on a share nine times in ten, but another choice of orbitals often changes a share by 10 to 60% of itself, and typically moves a centre by 0.1 eV, or by 0.3 for an early metal's d and 0.7 for a metal's p."}, "notes": ["Our DFT code projects the states on free atoms' orbitals, made orthogonal by Löwdin's method, and our own script averages over energy, so counts and shares are approximate.", "A shell's centre is the mean energy of the middle 80% of its filled states, over all its element's atoms, and its marks are the means around their 10% and 90% points. Its count includes its share of the bonds, so a formally empty shell has one too.", "Energies are from the Fermi level, and states are counted down to −12 eV, or −17 for Ba 5p, Ga 4s, Ga 4p and Al 3p. A shell may have gaps between its marks, so its centre is a mean and needn't be a level. Weight in a distant band can pull a mark far out, and the centre too.", "Densities of states are of both spins, and are converged to about 5%, except beside narrow peaks and in dips. Those at the Fermi level are averaged over about 0.1 eV, so beside a steep edge they take in its tail.", "The rest of the states lies in shells that aren't named, such as most elements' outer s, or in no orbital, as between the atoms. Most metals' empty p shells aren't projected on, so their neighbours' counts and shares take in part of that weight.", "The empty d shell of Ba is projected on for the shares, and not for the counts.", "The d shell of Ba is wide enough to take in part of the neighbours' states, so its weight at the Fermi level can be too high.", "These states are calculated without spin–orbit coupling, which would split Au 5d and Ba 5p."], "values": {"filled_shells": {"Ba 5p": {"electrons_per_atom": 6.0, "centre_eV": -14.13, "lower_mark_eV": -14.3, "upper_mark_eV": -14.0}, "Au 5d": {"electrons_per_atom": 9.7, "centre_eV": -4.68, "lower_mark_eV": -6.0, "upper_mark_eV": -3.6}, "Ga 4s": {"electrons_per_atom": 1.4, "centre_eV": -7.13, "lower_mark_eV": -9.3, "upper_mark_eV": -1.7}, "Ga 4p": {"electrons_per_atom": 2.8, "centre_eV": -3.33, "lower_mark_eV": -7.0, "upper_mark_eV": -0.5}, "Al 3p": {"electrons_per_atom": 2.8, "centre_eV": -3.39, "lower_mark_eV": -6.8, "upper_mark_eV": -0.5}}, "states_at_the_fermi_level_per_eV_per_atom": 0.34, "mean_states_per_eV_per_atom_in_ranges_from_the_fermi_level": {"−1.5 to 0 eV": 0.28, "−0.3 to 0 eV": 0.34, "0 to 0.3 eV": 0.33, "0 to 1.5 eV": 0.45}, "shares_at_the_fermi_level_percent": {"Ba 5d": 27, "Ga 4p": 14, "Al 3p": 14, "Au 5d": 10, "Ga 4s": 2, "the rest": 34}, "states_at_the_fermi_level_per_eV_per_atom_of_its_element": {"Ba 5d": 0.45, "Au 5d": 0.057, "Ga 4s": 0.057, "Ga 4p": 0.48, "Al 3p": 0.46}}, "structure": {"cell": {"a": 12.336, "b": 6.618, "c": 7.608, "beta": 127.53}, "sites": [["Ba", "4i", 0.253, 0, 0.8249], ["Au", "4i", 0.2511, 0, 0.3374], ["Au", "8j", 0.045, 0.2463, 0.3], ["Ga", "2a", 0, 0, 0], ["Al", "2d", 0, 0.5, 0.5]], "relaxed_in": "r²SCAN", "starting_structure": "a calculated one from the Alexandria database"}, "ground_state": {"method": "r²SCAN", "program": "our DFT code", "energy_above_hull_meV_per_atom": 47, "magnetic_order": "none"}, "notes_on_the_results": {"notes": ["Within 1.5 eV of the Fermi level the density of states, per eV and atom and averaged over about 0.1 eV, is highest (0.56) at +1.30 eV. Within 1.5 eV of the Fermi level it is lowest (0.16) at the lower end of that range."]}, "run_times": {"this_property": ["Our DFT code, r²SCAN single point with density of states, 2 runs (10 atoms, 7×7×7 k-mesh, 12×12×12 k-mesh for the density of states): 62 to 78 s each on 16 vCPUs (AMD EPYC).", "Of these, the runs added for the analysis of the shells (methods run: r²SCAN) used 17 vCPU-minutes.", "Of these, the runs added for the analysis of the Fermi level (methods run: r²SCAN) used 21 vCPU-minutes.", "A calculation may also rest on runs that weren't added for it."]}}